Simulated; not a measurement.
{"formula": "Ag7PS6", "space_group": "P2_13", "property": "refractive index and optical absorption", "method": {"name": "r²SCAN by independent particles, moved to HSE06's gap, without excitons, local fields, phonons or spin–orbit coupling", "program": "dft", "known_error": "In our tests on 54 crystals with direct gaps over 1.2 eV, it missed the refractive index measured below the gap by 3% on average, while Abbe numbers were about a quarter too high, and absorption near the edge was often only half the measured."}, "notes": ["The onsets share the error of HSE06's gap. In our tests on 80 compounds of Cu or Ag, HSE06 missed the measured gap by 0.35 eV on average, and was usually too narrow.", "The remaining notes are on the crystal's structure and ground state.", "r²SCAN puts Cu's and Ag's filled d levels too high, so such a compound's gap is typically 0.6 to 1.1 eV too narrow, and can close."], "caution": "Some of these results are doubtful; see the notes after them.", "values": {"refractive_index_at_long_wavelengths": 2.63, "electronic_permittivity": 6.91, "refractive_index_at_589_nm": 2.93, "abbe_number": null, "onset_of_direct_absorption_at_1_per_μm_eV": 2.0, "onset_above_band_gap_eV": 0.03, "onset_of_direct_absorption_at_10_per_μm_eV": 3.01, "direct_absorption_at_589_nm_per_μm": 2.3, "efficiency_of_an_ideal_solar_cell_0.5_μm_thick_by_direct_absorption_percent": 21.8}, "structure": {"cell": {"a": 10.433}, "sites": [["Ag", "4a", 0.0983, 0.0983, 0.0983], ["Ag", "12b", 0.016, 0.3499, 0.3226], ["Ag", "12b", 0.0265, 0.762, 0.7608], ["P", "4a", 0.4982, 0.4982, 0.4982], ["S", "4a", 0.2317, 0.2317, 0.2317], ["S", "4a", 0.6132, 0.6132, 0.6132], ["S", "4a", 0.9655, 0.9655, 0.9655], ["S", "12b", 0.1065, 0.6219, 0.1153]], "relaxed_in": "r²SCAN", "starting_structure": "a calculated one from the Materials Project"}, "ground_state": {"method": "r²SCAN", "program": "dft", "energy_above_hull_meV_per_atom": 0, "magnetic_order": "none"}, "notes_on_the_results": {"notes": ["Every transition is moved up by 0.63 eV, which makes the least direct gap 1.97 eV, as in HSE06. That is also its band gap.", "The transition across r²SCAN's least direct gap, at Γ, is allowed: its Kane energy 2|p|²/m is 3.10 eV, as a mean over polarisations. That is summed over the 3 transitions within about 0.03 eV of the lowest.", "Up to 9 eV, the mean ε₂, smoothed by 0.1 eV, has a peak of 8.6 at 6.0 eV.", "Light of 589 nm lies above the direct gap, so the index there is the real part of a complex one, which we haven't tested and which can change fast with the wavelength. The index rises by 0.1167 from 656 to 486 nm, for an Abbe number of 16.5, which doesn't count, since the crystal absorbs at or near those wavelengths.", "Sunlight (AM1.5G) offers 15.3 mA/cm² above the band gap of 1.97 eV, of which a film 500 nm thick on a mirror, with no reflection at its front, absorbs 14.2. With only the radiative loss of a perfect absorber with that gap, a film's efficiency would be 21.8%.", "Spin–orbit coupling, which is left out, narrows the band gap by 0.06 eV, and may move the onsets by as much."]}, "run_times": {"this_property": ["HSE06 single point with band energies (56 atoms, 4 k-points, bands at 4 k-points): 77 s on 32 vCPUs (AMD EPYC).", "r²SCAN single point with independent-particle optics (56 atoms, 3×3×3 k-mesh, 564 bands, k·p interpolation between the k-points): 83 s on 16 vCPUs (AMD EPYC).", "r²SCAN single point with independent-particle optics (56 atoms, 3×3×3 k-mesh, 1 k-point for the optics, 77 empty bands): 68 s on 16 vCPUs (AMD EPYC).", "Together these used 81 vCPU-minutes."]}}